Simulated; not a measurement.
{"formula": "HgTiTeO6", "space_group": "P-31c", "property": "effective masses", "method": {"name": "r²SCAN without spin–orbit coupling or phonons, as the bare bands' conductivity masses, averaged over each edge's carriers at 300 K", "program": "The DFT code and BoltzTraP2 26.3.1", "known_error": "In our tests against HSE06 with spin–orbit coupling, r²SCAN's mean masses were 8% off for the electrons of 12 semiconductors and 13% off for the holes of nine, which were mostly too light."}, "notes": ["A carrier's mass is the harmonic mean over directions.", "The distance to the next band is the least at one k-point, among the states within 0.1 eV of the edge.", "Spin–orbit coupling on its heavy atoms can change the masses markedly.", "The remaining notes are on the crystal's structure and ground state.", "The gap in r²SCAN is typically 20 to 30% too narrow, by our tests."], "structure": {"cell": {"a": 5.197, "c": 9.795}, "sites": [["Hg", "2b", 0, 0, 0], ["Ti", "2c", "1/3", "2/3", 0.25], ["Te", "2d", "2/3", "1/3", 0.25], ["O", "12i", 0.0056, 0.3778, 0.6419]], "relaxed_in": "r²SCAN", "starting_structure": "a calculated one from the Alexandria database"}, "values": {"electron_mass_mₑ": 0.41, "electron_masses_by_direction_mₑ": {"in the ab plane": 0.37, "along c": 0.51}, "electron_density_of_states_mass_mₑ": 0.4, "effective_density_of_conduction_states_at_300_K_per_cm3": 6.4e+18, "conduction_bottom_at": "Γ", "distance_to_the_next_conduction_band_eV": 0.39, "hole_mass_mₑ": 1.2, "hole_masses_by_direction_mₑ": {"in the ab plane": 1.3, "along c": 0.93}, "hole_density_of_states_mass_mₑ": 2.7, "effective_density_of_valence_states_at_300_K_per_cm3": 1.1e+20, "valence_top_at": "M", "distance_to_the_next_valence_band_eV": 0.37}, "ground_state": {"method": "r²SCAN", "program": "dft", "energy_above_hull_meV_per_atom": 3, "magnetic_order": "none"}, "run_times": {"this_property": ["r²SCAN single point with band energies (18 atoms, 48 k-points, bands at 40 k-points): 26 s on 4 vCPUs (Intel Xeon).", "r²SCAN single point with band energies, 4 runs (18 atoms, 48 k-points): from 8 s (bands at 153 k-points) to 16 s (bands at 320 k-points) on 16 vCPUs, summing to 54 s.", "BoltzTraP2, band interpolation and Boltzmann transport (18 atoms, 4 bands, 356 irreducible k-points): 5 s on 4 vCPUs (AMD EPYC).", "Together these used 16 vCPU-minutes."]}}